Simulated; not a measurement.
{"formula": "NaSrTaS4", "space_group": "P2_1/m", "property": "refractive index and optical absorption", "method": {"name": "r²SCAN+rVV10 by independent particles, moved to HSE06's gap, without excitons, local fields, phonons or spin–orbit coupling", "program": "dft", "known_error": "In our tests on 54 crystals with direct gaps over 1.2 eV, it missed the refractive index measured below the gap by 3% on average, while Abbe numbers were about a quarter too high, and absorption near the edge was often only half the measured."}, "notes": ["The onsets share the error of HSE06's gap. In our tests on 150 semiconductors to which it gave 1 to 4 eV, HSE06 missed the measured gap by 0.3 eV on average, and was up to about 1 eV too narrow in ionic ones.", "The remaining notes are on the crystal's structure and ground state.", "The gap in r²SCAN+rVV10 is typically 20 to 30% too narrow, by our tests."], "values": {"refractive_index_at_long_wavelengths": 2.26, "electronic_permittivity": 5.1, "refractive_index_at_589_nm": 2.39, "refractive_index_at_589_nm_by_polarisation": {"at 33° from a": 2.36, "along b": 2.38, "at 51° from c": 2.44}, "birefringence_at_long_wavelengths": 0.066, "birefringence_at_589_nm": 0.083, "abbe_number": 12, "onset_of_direct_absorption_at_1_per_μm_eV": 3.49, "onset_above_band_gap_eV": 0.31, "onset_of_direct_absorption_at_10_per_μm_eV": 3.68, "direct_absorption_at_589_nm_per_μm": 0, "efficiency_of_an_ideal_solar_cell_0.5_μm_thick_by_direct_absorption_percent": 1.4}, "structure": {"cell": {"a": 6.746, "b": 6.8, "c": 8.117, "beta": 108.02}, "sites": [["Na", "2e", 0.2165, 0.25, 0.049], ["Sr", "2e", 0.256, 0.25, 0.5612], ["Ta", "2e", 0.7624, 0.25, 0.1876], ["S", "2e", 0.5677, 0.25, 0.3721], ["S", "2e", 0.5778, 0.25, 0.905], ["S", "4f", 0.0098, 0.0056, 0.7462]], "relaxed_in": "r²SCAN+rVV10", "starting_structure": "a calculated one from the Alexandria database"}, "ground_state": {"method": "r²SCAN+rVV10", "program": "dft", "energy_above_hull_meV_per_atom": 24, "magnetic_order": "none"}, "notes_on_the_results": {"notes": ["Every transition is moved up by 0.62 eV, which makes the least direct gap 3.23 eV, as in HSE06. The band gap in HSE06 is 3.17 eV, and without phonons nothing is absorbed between the two.", "The transition across r²SCAN+rVV10's least direct gap, at Γ, is forbidden or nearly so: its Kane energy 2|p|²/m is under 0.01 eV. The first transition at that point whose mean Kane energy is 1 eV or more lies 0.34 eV higher.", "Some polarisation reaches 1 per μm at 3.44 eV, and at 3.69 eV all of them do, a spread of 0.25 eV. The first polarisation lies along b and the last nearly perpendicular to the bc plane, 90° apart.", "Up to 10 eV, the mean ε₂, smoothed by 0.1 eV, has peaks of 7.8 at 4.3 eV, 5.3 at 7.4 eV and 4.3 at 9.1 eV.", "Sunlight (AM1.5G) offers 1.1 mA/cm² above the band gap of 3.17 eV, of which a film 500 nm thick on a mirror, with no reflection at its front, absorbs 0.5 by direct transitions. With only the radiative loss of a perfect absorber with that gap, a film's efficiency would be 1.4%."]}, "run_times": {"this_property": ["HSE06 single point with band energies (14 atoms, 24 k-points, bands at 7 k-points): 10 s on 16 vCPUs (AMD EPYC).", "r²SCAN+rVV10 single point with independent-particle optics (14 atoms, 48 k-points, 24-point k-mesh for the optics, 141 bands, k·p interpolation between the k-points): 2.2 min on 4 vCPUs (Intel Xeon).", "r²SCAN+rVV10 single point with independent-particle optics (14 atoms, 48 k-points, 1 k-point for the optics, 49 empty bands): 44 s on 4 vCPUs (Intel Xeon).", "Together these used 15 vCPU-minutes."]}}